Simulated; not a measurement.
{"formula": "Ti2ZnSn", "space_group": "I4/mmm", "property": "optical response and colour of a metal", "method": {"name": "r²SCAN", "program": "dft", "known_error": "In our tests on 21 metals, its reflectance near 633 nm missed the measured one by 4 percentage points in the median, but by 19 to 28 in copper, TiN and AuAl₂, and in an earlier test by 38 in VN."}, "notes": ["The spectrum is that of independent particles, without local fields or spin–orbit coupling. The free electrons' damping isn't calculated, but taken as 0.1 eV. The transitions between bands are smeared by 0.1 eV, and their lifetimes, which would smooth peaks and dips, are left out.", "A reflectance is a flat surface's at normal incidence, and the colour is that of its mirror reflection in daylight. They and ε are means over polarisations. The film is free-standing and has that mean ε, and the sunlight is AM1.5G. The sphere is far smaller than the wavelength, and a value for a range is a mean over photon energy.", "The lowest plasmon is taken as the first energy at which ε₁ rises through zero with an ε₂ under 2, or under 5 if that zero is sharp. The strongest peak of energy loss can lie far higher. Over 8 eV ε₁ often grazes zero, so the plasmon can be many eV wide, and another zero could have counted. Its energy hasn't been tested against measurement."], "values": {"unscreened_plasma_energy_of_free_electrons_eV": 4.1, "least_unscreened_plasma_energy_over_polarisations_eV": 3.71, "polarisation_of_plasmon_and_onset": "across c", "lowest_plasmon_eV": 15.28, "interband_onset_eV": null, "reflectance_percent": {"450 nm": 45, "550 nm": 48, "633 nm": 50, "650 nm": 50}, "permittivity_at_633_nm": {"ε1": 3.0, "ε2": 18}, "interband_ε2": {"0.5 eV": 43, "0.75 eV": 23, "1 eV": 19, "1.25 eV": 21, "1.5 eV": 21, "2 eV": 18, "3 eV": 12, "5 eV": 16}, "colour_CIELAB": {"L*": 75, "a*": 0, "b*": 3, "C*": 3}, "sunlight_absorbed_by_an_opaque_piece_percent": 48, "daylight_through_a_10_nm_film_percent": 27, "width_of_hyperbolic_range_eV": 0.0, "absorption_of_a_small_sphere_in_water_um2_per_um3": {"400 to 700 nm": 16, "700 to 1350 nm": 6.2}, "mean_interband_ε2_from_800_to_2500_nm": 24}, "structure": {"cell": {"a": 4.054, "c": 8.283}, "sites": [["Ti", "4d", 0, 0.5, 0.25], ["Zn", "2a", 0, 0, 0], ["Sn", "2b", 0, 0, 0.5]], "relaxed_in": "r²SCAN", "starting_structure": "a calculated one from the Alexandria database"}, "ground_state": {"method": "r²SCAN", "program": "dft", "energy_above_hull_meV_per_atom": 66, "magnetic_order": "none"}, "notes_on_the_results": {"notes": ["The free electrons' plasma energy is 4.10 eV (4.3 across c and 3.7 along c). The plasmon is given for light polarised across c, where the crystal conducts best. That polarisation's ε₁ first rises through zero at 1.17 eV, but with an ε₂ of 20 that is too damped to count as a plasmon. The lowest zero that is sharp, or has little loss, is the plasmon at 15.28 eV.", "Up to 8 eV, the mean ε₂ of the transitions between bands has a local peak of 17 at 5.2 eV. For light polarised across c, the ε₂ of the transitions between bands is already over 1 at 0.3 eV, the lowest energy that is looked at, so no onset is given. A clear window, in which it stays under 1 just above the plasmon, is looked for only where the plasmon lies under 5 eV.", "Between 0.5 and 5 eV, a small sphere of it in water absorbs with its most prominent peak at 3.84 eV, where its cross-section for each volume is 33 μm² per μm³ and ε is 1.6 + 9.3i for the polarisation that absorbs most. The sphere's plasmon needs ε₁ near −3.5 and a small ε₂.", "From 5.23 eV to 5.80 eV, ε₁ is negative for one polarisation and positive for another, and that is the widest of several such stretches. But to count as hyperbolic it has to be larger in size than ε₂ in both, and no such range is 0.05 eV wide. Within that stretch it comes nearest at 5.51 eV, where ε is −4.7 + 18i across c and 2.9 + 11i along c."]}, "run_times": {"this_property": ["r²SCAN single point with independent-particle optics (4 atoms, 864 k-points, 57 bands, k·p interpolation between the k-points): 35 s on 4 vCPUs (AMD EPYC)."]}}